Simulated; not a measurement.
{"formula": "BeTe", "space_group": "F-43m", "property": "the elastic constants, and the bulk, shear and Young's moduli", "method": {"name": "small strains, starting from the crystal as relaxed in OFR2", "program": "VASP 6.6.1", "run_in": "OFR2", "as_run": ["VASP strained the relaxed crystal, in OFR2."], "in_general": "The cell is strained slightly along each independent direction, its atoms are relaxed, and the elastic constants are read from the stresses, in the ground state's own method and magnetic order. The moduli are Hill's means for a dense polycrystal at 0 K. They say how a perfect crystal gives at first, and nothing of when it yields or breaks. Our DFT code, VASP or ABINIT gives the forces and stresses, and our own scripts fit the constants to them. Outside our DFT code they also relax the atoms, and they correct VASP's stress for its cutoff."}, "notes": ["VASP strained the relaxed crystal, in OFR2."], "structure": {"cell": {"a": 5.639}, "sites": [["Be", "4a", 0, 0, 0], ["Te", "4c", 0.25, 0.25, 0.25]], "relaxed_in": "OFR2", "starting_structure": "a calculated one from the Materials Project"}, "values": {"bulk_modulus_in_GPa": 59, "shear_modulus_in_GPa": 40, "Young's_modulus_in_GPa": 98}, "notes_on_the_results": {"notes": ["Elastic constants in GPa (atoms relaxed under strains of about 1%): C₁₁ = 97.9, C₁₂ = 39.4, C₄₄ = 49.4.", "A polycrystal, by Hill's mean: bulk modulus 58.9 GPa, shear modulus 40.1 GPa, Young's modulus 98.0 GPa, Poisson's ratio 0.22."]}, "run_times": {"this_calculation": ["The learned potential PET-OMat, finite-difference Hessian to precondition DFT's relaxation, 2 runs (2 atoms): 11 s each on 4 vCPUs (AMD EPYC).", "VASP, OFR2 relaxation in a fixed cell for the elastic constants, 2 runs (2 atoms, 432 k-points, 3 steps): 38 to 39 s each on 4 vCPUs (Intel Xeon).", "Together these used 6.6 vCPU-minutes."]}}